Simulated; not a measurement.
{"formula": "Bi2ScO4F", "space_group": "P4/mmm", "property": "relaxed structure and formation energy", "method": {"name": "r²SCAN", "program": "dft", "known_error": "On oxides and halides in our tests, it missed measured formation enthalpies by 0.07 eV per atom and volumes by 1% on average. Its competing phases and elements may have used any of our builds. Put on one zero, their energies agreed within 0.13 meV per atom in nine of ten, but about one magnetic run in fifty ended in another state."}, "notes": ["A learned potential took the relaxation's first steps, and DFT finished it. No distortion of lower symmetry was looked for, except any that an order of spins or orbitals brings, so the crystal may be unstable against one.", "The values with spin–orbit coupling rest on a further run, with no atom moved. All the others leave it out. In our tests on four compounds of Pb, formation energies lay 0.12 eV per atom below measured enthalpies on average without the coupling, and 0.03 below with it.", "The hull is built from a list of measured and predicted phases of these elements, in the same method. Most of those were relaxed by a learned potential and then loosely by DFT, which in a few left the potential's cell as it was.", "In our tests the cohesive energies of 22 transition metals missed by 0.4 eV per atom on average, and a compound carries its elements' errors in proportion.", "Without spin–orbit coupling, which lowers free atoms of Tl, Pb, Bi and Po, the cohesive energy is too high.", "Our list of phases has no other structure of this formula, so none was compared.", "The gap in r²SCAN is typically 20 to 30% too narrow, by our tests.", "With spin–orbit coupling a gap in r²SCAN is usually too narrow, so it needn't be nearer the real one than the gap without."], "values": {"formation_energy_eV_per_atom": -2.272, "energy_above_hull_meV_per_atom": 64, "cohesive_energy_eV_per_atom": 4.88, "band_gap_eV": 1.98, "gap_is_direct": false, "least_direct_gap_eV": 2.06, "density_g_per_cm3": 7.87, "volume_Å3_per_atom": 14.39, "magnetic_order": "none", "formation_energy_with_spin_orbit_eV_per_atom": -2.165, "band_gap_with_spin_orbit_eV": 1.83, "least_direct_gap_with_spin_orbit_eV": 1.89, "dimensions_of_bonding": 3, "is_polar": false, "nearest_neighbours_Å": {"Bi–O": 2.19, "Sc–O": 2.25, "Bi–F": 3.15}, "neighbours": {"Bi": "4 O at 2.19 Å and 4 F at 3.15 Å", "Sc": "8 O at 2.25 Å [ScO₈ cube]", "O": "2 Bi at 2.19 Å and 2 Sc at 2.25 Å", "F": "8 Bi at 3.15 Å"}, "shortest_distances_of_other_pairs_Å": {"Bi–Bi": 3.49, "Bi–Sc": 3.58, "Sc–Sc": 3.71}, "lowest_mixture_of_other_formulas": [{"formula": "BiOF", "space_group": "P4/nmm", "share_of_atoms": 0.375, "formation_energy_eV_per_atom": -1.944, "structure_is_from": "the Materials Project"}, {"formula": "Bi2O3", "space_group": "P2_1/c", "share_of_atoms": 0.312, "formation_energy_eV_per_atom": -1.284, "structure_is_from": "the Materials Project"}, {"formula": "Sc2O3", "space_group": "Ia-3", "share_of_atoms": 0.312, "formation_energy_eV_per_atom": -3.857, "structure_is_from": "the Materials Project"}], "energy_above_that_mixture_meV_per_atom": 64}, "structure": {"cell": {"a": 3.707, "c": 8.379}, "sites": [["Bi", "2g", 0, 0, 0.2918], ["Sc", "1c", 0.5, 0.5, 0], ["O", "4i", 0, 0.5, 0.1527], ["F", "1d", 0.5, 0.5, 0.5]], "relaxed_in": "r²SCAN", "before_relaxation": {"source": "a calculated one from the Open Quantum Materials Database", "space_group": "P4/mmm", "cell": {"a": 3.705, "c": 8.307}, "sites": [["Bi", "2g", 0, 0, 0.2961], ["Sc", "1c", 0.5, 0.5, 0], ["O", "4i", 0, 0.5, 0.1538], ["F", "1d", 0.5, 0.5, 0.5]]}}, "notes_on_the_results": {"notes": ["Through its 4 O and 4 F, Bi shares faces with 5 Bi, edges with 4 Bi and 4 Sc, and corners with 8 Bi. Through its 8 O, Sc shares edges with 8 Bi and 4 Sc.", "The formation energy is relative to rhombohedral Bi, hcp Sc (ferromagnetic in r²SCAN, unlike the real metal; the moments lower that metal by about 40 meV per Sc atom), O₂ molecules and F₂ molecules.", "No moments survive from a start with parallel spins.", "The band gap is indirect, from a point near k = (0.19, 0, 0) to Γ. The least direct gap lies at Γ. Here k is in the reciprocal axes of the conventional cell."]}, "run_times": {"relaxation_and_ground_state": ["The learned potential PET-MAD, first guess at the structure, which DFT may not use (8 atoms): 12 s on 4 vCPUs (AMD EPYC).", "r²SCAN single point, 2 runs (8 atoms): 6 s (64 k-points) and 7 s (72 k-points, spin-polarised) on 4 vCPUs (AMD EPYC).", "r²SCAN relaxation, 2 runs (8 atoms): 11 s (294 k-points, 2 steps) and 12 s (72 k-points, 7 steps) on 4 vCPUs (AMD EPYC).", "r²SCAN single point with band energies, 3 runs (8 atoms, 72 k-points): from 6 s (bands at 7 k-points) to 9 s (bands at 70 k-points) on 4 vCPUs (AMD EPYC), summing to 22 s.", "r²SCAN+SOC single point with band energies (8 atoms, 64 k-points, bands at 11 k-points): 11 s on 4 vCPUs (AMD EPYC).", "r²SCAN+SOC single point with band energies (8 atoms, 64 k-points, with a search for the band edges over many further k-points): 8 s on 16 vCPUs (AMD EPYC).", "Together these used 7.5 vCPU-minutes."]}}